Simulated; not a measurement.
{"formula": "Pt2Ga13", "space_group": "P-1", "property": "Bader charges", "method": {"name": "r²SCAN, with Bader's analysis of the density", "program": "our DFT code", "known_error": "In our tests on over 100 crystals, our DFT code's and VASP's mean charges of an element differed by 0.01 e in the median, and by about 0.3 e at most, in perchlorates, where our DFT code's match a calculation with all the electrons."}, "notes": ["Sites are numbered by element in the order of the structure's list, and are given only where an element's atoms differ by 0.05 e or more.", "A Bader charge is not an oxidation state: in a salt it's usually smaller, and in an alloy it also counts how the atoms share the space.", "Our own script averages the atoms' charges, and gives any maximum of the density on a bond between two like atoms of a non-metal or metalloid to those atoms.", "Electrons between the atoms, as in an electride, count as an atom's unless the density has a maximum there.", "The values leave out spin–orbit coupling."], "structure": {"cell": {"a": 5.724, "b": 6.484, "c": 7.766, "alpha": 74.46, "beta": 77.78, "gamma": 87.97}, "sites": [["Pt", "2i", 0.2003, 0.0659, 0.6804], ["Ga", "1a", 0, 0, 0], ["Ga", "2i", 0.0932, 0.1983, 0.359], ["Ga", "2i", 0.1016, 0.6361, 0.3387], ["Ga", "2i", 0.2194, 0.484, 0.0403], ["Ga", "2i", 0.4261, 0.3667, 0.7386], ["Ga", "2i", 0.4354, 0.7658, 0.5792], ["Ga", "2i", 0.4738, 0.8624, 0.9085]], "relaxed_in": "r²SCAN", "starting_structure": "a calculated one from the Alexandria database"}, "values": {"mean_charges_e": {"Pt": -1.33, "Ga": 0.2}, "charges_of_unlike_sites_e": {"Ga1": 0.52, "Ga2": 0.33, "Ga3": 0.15, "Ga4": -0.01, "Ga5": 0.19, "Ga6": 0.35, "Ga7": 0.05}, "mean_basin_volumes_Å3": {"Pt": 22.7, "Ga": 17.4}}, "ground_state": {"method": "r²SCAN", "program": "our DFT code", "energy_above_hull_meV_per_atom": 83, "magnetic_order": "none"}, "run_times": {"this_property": ["Our DFT code, r²SCAN single point with Bader charges (15 atoms, 384 k-points): 76 s on 16 vCPUs (Intel Xeon)."]}}